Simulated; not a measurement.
{"formula": "Ba3Ca3As4P2", "space_group": "P-62m", "property": "electronic permittivity and Born charges", "method": {"name": "HSE06 perturbation theory, with the ions held, on the structure from r²SCAN+rVV10", "program": "dft", "known_error": "In our tests of HSE06 on 19 crystals without moments, the electronic permittivity was typically 2% from the measured one, and at worst 35% too low."}, "notes": ["The indices and the reflectance, at normal incidence, hold well below the gap and above the vibrations, and the polarisability is by Clausius and Mossotti's relation. A single permittivity is a mean over directions, and the single index and the reflectance follow from the mean electronic permittivity. The principal indices are listed lowest first, and the birefringence is their spread.", "Tensors have x along a and y in the plane of a and b, and a Born tensor is that of the atom at its site's listed position, with a row for each direction of the field.", "The structure's stability wasn't tested in HSE06."], "caution": "Some of these results are doubtful; see the notes after them.", "structure": {"cell": {"a": 8.148, "c": 6.315}, "sites": [["Ba", "3f", 0.3578, 0, 0], ["Ca", "3g", 0.6937, 0, 0.5], ["As", "4h", "1/3", "2/3", 0.3065], ["P", "2e", 0, 0, 0.1889]], "relaxed_in": "r²SCAN+rVV10", "starting_structure": "a calculated one from the Open Quantum Materials Database"}, "values": {"electronic_permittivity": 7.08, "refractive_index": 2.66, "principal_refractive_indices": [2.492, 2.492, 2.97], "birefringence": 0.478, "reflectance_below_the_gap": 0.206, "electronic_polarisability_Å3_per_formula_unit": 58.0, "electronic_permittivity_tensor": [[6.21, 0, 0], [0, 6.21, 0], [0, 0, 8.82]], "born_charges_e": [{"site": "Ba", "mean": 2.31, "tensor": [[2.11, 0, 0], [0, 2.18, 0], [0, 0, 2.65]]}, {"site": "Ca", "mean": 2.09, "tensor": [[2.13, 0, 0], [0, 2.19, 0], [0, 0, 1.94]]}, {"site": "As", "mean": -2.17, "tensor": [[-2.12, -0.01, 0], [0.01, -2.12, 0], [0, 0, -2.25]]}, {"site": "P", "mean": -2.27, "tensor": [[-2.21, 0, 0], [0, -2.21, 0], [0, 0, -2.38]]}]}, "ground_state": {"method": "r²SCAN+rVV10", "program": "dft", "energy_above_hull_meV_per_atom": 65, "magnetic_order": "none"}, "notes_on_the_results": {"notes": ["Where the gap without exact exchange is narrow or closed, as it is here, HSE06's electronic permittivity can be far off.", "The remaining notes are on the crystal's structure and ground state.", "At its size, the gap in r²SCAN+rVV10 is typically 20 to 40% too narrow, by our tests, and can be under half the real one."]}, "run_times": {"this_property": ["HSE06 single point (12 atoms, 36 k-points): 14 s on 16 vCPUs (AMD EPYC).", "HSE06 DFPT permittivity and Born charges with their ground state (12 atoms, 36 k-points, 8×8×8 k-mesh for the field's response in a reduced basis, 2×2×2 k-mesh for the exact exchange in that response): 12 min on 32 vCPUs (AMD EPYC).", "Together these used 6.6 vCPU-hours."]}}